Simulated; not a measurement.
{"formula": "SnGeTe2", "space_group": "Pnma", "property": "Mössbauer parameters", "of": {"nucleus": "119Sn"}, "method": {"name": "r²SCAN+rVV10", "program": "dft", "known_error": "In our tests its isomer shifts missed 27 measured ones by 0.12 mm/s on average, and its splittings were typically a quarter off, and too large for tin(II)."}, "notes": ["The parameters are for atoms at rest. Velocities are for the γ ray of 23.87 keV. The splitting has the sign of eQVzz, for the excited level's tabulated quadrupole moment Q of −132 mb (Stone, IAEA, INDC(NDS)-0833, 2021).", "The isomer shift is against CaSnO₃ or SnO₂, from the density at the nucleus by a straight line that is fitted to the measured shifts of 27 sites. How well it ranks similar crystals hasn't been tested.", "Spin–orbit coupling is left out, which can move the gradients at and beside Sn and Te. In our tests it moved some heavy elements' by next to nothing, and Bi's in Bi₂Se₃ by over half.", "Where the asymmetry is near 1, the signs and Vzz's axis say little."], "caution": "The crystal's structure or ground state is in some doubt; see the notes after the results.", "structure": {"cell": {"a": 6.444, "b": 4.175, "c": 19.996}, "sites": [["Sn", "4c", 0.156, 0.25, 0.057], ["Ge", "4c", 0.3279, 0.25, 0.8365], ["Te", "4c", 0.1172, 0.25, 0.4266], ["Te", "4c", 0.3943, 0.25, 0.6592]], "relaxed_in": "r²SCAN+rVV10", "starting_structure": "a calculated one from the Alexandria database"}, "values": {"sites": {"Sn": {"isomer_shift_mm_per_s": 3.21, "quadrupole_splitting_mm_per_s": 0.81, "Vzz_1e21_V_per_m2": -8.87, "asymmetry": 0.82, "Vzz_axis": "at 51° to its shortest bond (to Te)"}}}, "ground_state": {"method": "r²SCAN+rVV10", "program": "dft", "energy_above_hull_meV_per_atom": 109, "magnetic_order": "none"}, "notes_on_the_results": {"notes": ["By Löwdin's projections, Sn's valence shell holds 1.82 s and 2.05 p electrons, of which the p orbital along the axis of Vzz holds 0.77 electrons, and the two across it 0.64 each on average. These counts move charge from anions to cations, so they compare only between sites with like neighbours, and to about 0.03 electron. In our tests an imbalance of under 0.2 electron followed the gradient poorly. In a few test crystals an s electron was worth about +3.6 mm/s of shift, and a p electron −0.4.", "The remaining notes are on the crystal's structure and ground state.", "Another structure of this formula, one from Alexandria in space group R-3m, lies 73 meV per atom below the crystal.", "In r²SCAN+rVV10, a gap as narrow as this crystal's is often half the real one, or less."]}, "run_times": {"this_property": ["r²SCAN+rVV10 single point with electric field gradients (16 atoms, 80 k-points): 17 s on 16 vCPUs (AMD EPYC).", "r²SCAN+rVV10 single point (16 atoms, 80 k-points): 20 s on 16 vCPUs (AMD EPYC).", "Together these used 9.9 vCPU-minutes."]}}